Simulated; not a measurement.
{"material": "amorphous Al₆₅Ti₁₉La₁₆ oxide", "nominal_atomic_percent": {"Al": 25.05, "La": 6.17, "O": 61.46, "Ti": 7.32}, "how_its_cells_were_made": "The learned potential PET-MAD-S 1.6 cooled 6 melts of about 97 atoms (starting temperature 2800 to 3600 K) at 62 to 80 K/ps, with its pressure corrected to DFT's, to 45% of their starting temperature, and then to 300 K in a few ps. VASP, in r²SCAN+rVV10 without spin, then relaxed each glass's atoms and volume at 0 K. Springs kept the hot anions from pairing. So fast a quench leaves more disorder than a real glass has, and the composition may really crystallise or unmix.", "cell": "Number 2 of 6. One cell's values scatter about the glass's.", "atoms_in_the_cell": {"Al": 24, "La": 6, "O": 59, "Ti": 7}, "structure": {"method": "A learned potential's quench, last relaxed in r²SCAN+rVV10 by our DFT code.", "cubic_cell_side_angstrom": 10.557, "positions_angstrom": {"Al": [[7.5, 6.5, 10.48], [9.19, 5.94, 8.27], [8.96, 3.55, 1.87], [9.1, 0.51, 0.32], [6.67, 0.68, 9.33], [0.64, 7.37, 7.07], [4.93, 4.15, 4.34], [2.01, 3.27, 9.11], [9.7, 2.1, 4.65], [9.66, 3.49, 9.86], [0.12, 4.78, 3.98], [7.62, 5.64, 2.96], [6.93, 4.01, 8.62], [1.33, 4.59, 1.27], [7.42, 0.16, 5.64], [0.65, 3.82, 6.97], [3.83, 4.66, 7.08], [8.95, 8.22, 4.99], [5.93, 2.49, 6.58], [1.0, 10.39, 0.34], [10.54, 10.14, 3.21], [2.95, 1.58, 6.86], [10.08, 8.19, 10.07], [7.2, 8.63, 7.84]], "La": [[3.02, 8.11, 1.43], [10.47, 0.13, 7.33], [7.21, 9.08, 1.98], [4.55, 4.72, 0.81], [6.38, 2.0, 2.48], [2.46, 1.79, 3.05]], "O": [[6.07, 5.52, 3.97], [5.7, 7.01, 6.03], [2.37, 5.96, 1.17], [6.58, 2.28, 8.44], [4.23, 3.52, 2.87], [4.43, 0.4, 2.89], [6.6, 5.06, 9.98], [10.55, 8.43, 5.76], [7.53, 6.8, 1.64], [1.04, 8.64, 0.29], [8.83, 2.29, 3.14], [7.2, 4.13, 1.93], [6.61, 4.31, 6.87], [6.71, 0.02, 4.01], [7.88, 9.08, 6.13], [9.1, 9.21, 3.54], [9.24, 4.93, 3.04], [2.92, 1.81, 8.78], [5.36, 8.03, 3.03], [4.55, 5.61, 8.4], [0.64, 6.36, 4.42], [1.19, 3.88, 2.9], [9.22, 6.61, 9.9], [8.77, 1.25, 5.9], [2.61, 0.34, 0.8], [8.97, 9.21, 0.37], [6.83, 7.78, 9.45], [0.41, 0.93, 4.26], [3.44, 1.2, 5.13], [2.31, 3.5, 0.24], [8.66, 4.3, 8.65], [2.59, 10.36, 7.23], [3.95, 5.12, 5.4], [7.25, 0.52, 0.51], [4.13, 8.95, 5.23], [0.05, 5.7, 7.27], [10.48, 0.39, 1.64], [10.5, 0.46, 9.64], [2.23, 4.39, 7.73], [5.04, 0.03, 9.57], [7.98, 6.81, 7.32], [0.32, 3.17, 8.69], [4.93, 2.38, 0.44], [1.28, 2.12, 6.65], [4.82, 7.07, 0.35], [3.07, 6.99, 3.64], [1.42, 9.09, 3.3], [5.37, 8.66, 7.7], [5.87, 0.69, 6.3], [7.79, 10.24, 8.4], [4.25, 2.91, 6.96], [10.3, 3.7, 5.35], [10.5, 8.32, 8.35], [3.26, 8.09, 8.89], [2.28, 7.56, 6.44], [8.91, 2.35, 0.36], [10.23, 4.39, 0.7], [5.99, 2.82, 4.79], [8.16, 6.7, 4.55]], "Ti": [[4.8, 0.04, 4.64], [3.88, 1.17, 10.23], [7.03, 5.95, 5.92], [4.73, 7.18, 4.4], [1.69, 7.76, 4.56], [4.92, 7.27, 9.1], [3.55, 8.86, 7.24]]}}, "density": {"method": "The volume that VASP's r²SCAN+rVV10 gave after the learned potential's quench.", "known_error": "It was 4% from the measured density (root mean square) in 45 oxide glasses and dense films.", "g_per_cm3": 3.89}, "thermal_conductivity": {"method": "Calculated by the harmonic theory of Allen and Feldman, in r²SCAN+rVV10 without spin, by our plane-wave PAW DFT code. That relaxed the cell's atoms again at its volume, to 0.003 eV/Å, and found its force constants by perturbation theory, at 500 eV and Γ. They were interpolated to 4×4×4 wavevectors, with the long-ranged forces of the Born charges. A mode's diffusivity sums its couplings to the others by the heat flux, and we gave that sum's delta function a Gaussian's standard deviation of 1.4 meV, which is four spacings of the lower half of the modes. The modes have Bose–Einstein statistics, and the structure is frozen at every temperature. Anharmonicity, the long free paths of sound waves, any electrons' heat and a film's interfaces are left out.", "known_error": "It usually reads low, and it failed its check on films. For about 55 bulk oxide glasses at room temperature, it gave a median 0.8 of the measured value, and 0.65 to 1.1 for eight in ten. About a quarter of those were measured as diffusivities, which we multiplied by our own heat capacities. For 19 oxide and nitride films the median was 0.8 too, but that range was 0.5 to 1.6, and it predicted the changes between one laboratory's films no better than assuming none. In–Zn and In–Ga–Zn oxides read 0.45 to 0.75, and no oxide of Hf or Zr could be checked. Other temperatures are nearly unchecked, and the cold values can be much lower still, as Si₃N₄'s was at 100 K.", "at_300_k_w_per_m_k": 1.03, "along_x_y_and_z_at_300_k_w_per_m_k": [0.997, 1.06, 1.02], "by_temperature_w_per_m_k": {"100 K": 0.445, "150 K": 0.66, "200 K": 0.821, "250 K": 0.94, "300 K": 1.03, "400 K": 1.14, "500 K": 1.21, "600 K": 1.25}}, "dielectric_response": {"method": "Perturbation theory in r²SCAN+rVV10 by our DFT code, on a shifted 2×2×2 mesh, with the ions' part from the harmonic modes at Γ. One soft mode can dominate that part in a cell.", "known_error": "These weren't themselves checked against measurements. In 356 oxide cells both constants were a median 2% above those of a method in VASP, whose static constant erred by about 25% against measured oxides. That one was 1.6 to 1.8 times too high for five of nine films with much La or Zr, and only 0.4 to 0.6 of the four highest measured constants, those of Nb₂O₅, SrTa₂O₆, LaLuO₃ and a bismuth borate.", "electronic_dielectric_constant": 3.42, "static_dielectric_constant": 11.5, "mean_born_charges_e": {"Al": 2.83, "La": 4.07, "O": -2.04, "Ti": 3.99}}, "run_times": ["r²SCAN+rVV10 relaxation, perturbation theory with a field and Allen–Feldman sums in our DFT code (96 atoms): 428 s on 16 vCPUs (AMD EPYC)."]}